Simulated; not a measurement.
{"formula": "KBa4Sb3O", "space_group": "I4/mcm", "property": "large polarons", "method": {"name": "r²SCAN+rVV10, by Fröhlich's model and Feynman's solution of it, from the band masses, the Born charges and the vibrations at Γ, with the response to a field in r²SCAN", "program": "dft", "known_error": "In our tests on six simple semiconductors and halides, the electrons' coupling lay within 20% of the value that follows from measurements in five (listed by Devreese, arXiv:cond-mat/0004497) and was half of it in CuCl (whose measured phonon we took from memory), and holes, edges of d or f bands and compounds of Pb, Bi or Po weren't tested."}, "notes": ["Spin–orbit coupling is left out. Where an edge is made of the levels of Sb, other than s levels, it can change that carrier's mass severalfold, and the other values change with the mass.", "Masses are in electron masses, at the polar phonons' energy from each band edge, and α is the Fröhlich coupling. The model leaves out short-range forces, which can trap a carrier whatever its α.", "Here k is in the reciprocal vectors of the cell that is given.", "The remaining notes are on the crystal's structure and ground state.", "The gap in r²SCAN+rVV10 is typically 20 to 30% too narrow, by our tests."], "caution": "Some of these results are doubtful; see the notes after them.", "values": {"electron_frohlich_coupling": 2.19, "electron_polaron_binding_meV": 44, "electron_polaron_mass_m_e": 1.4, "hole_frohlich_coupling": null, "hole_polaron_binding_meV": null, "hole_polaron_mass_m_e": null, "mean_longitudinal_polar_phonon_meV": 20}, "structure": {"cell": {"a": 8.839, "c": 16.552}, "sites": [["K", "4c", 0, 0, 0], ["Ba", "16l", 0.159, 0.659, 0.1546], ["Sb", "4a", 0, 0, 0.25], ["Sb", "8h", 0.3843, 0.8843, 0], ["O", "4b", 0, 0.5, 0.25]], "relaxed_in": "r²SCAN+rVV10", "starting_structure": "a calculated one from the Materials Project"}, "ground_state": {"method": "r²SCAN+rVV10", "program": "dft", "energy_above_hull_meV_per_atom": 0, "magnetic_order": "none"}, "notes_on_the_results": {"notes": ["ε∞ is 6.95 and ε₀ is 14.7, and 1/ε∞ − 1/ε₀, as a mean over directions, is 0.0757. The longitudinal polar modes that screen most lie between 9 and 39 meV. One mean stands for them only roughly.", "Electrons, at a point near k = (0.28, 0.28, 0): the conductivity mass is 0.68, and α uses ⟨√m⟩² = 1.1. Summed over the polar modes, α is 2.19, and with a mean phonon of 20 meV the length √(ħ/2mω) is 13.2 Å. The polaron is bound by 44.4 meV, and its mass is 1.4. With the band's anisotropy, the coupling is taken to add to the polaron's mass as α = 3.30 would in a round band. By direction and band, the masses run from about 0.27 to 6.5 or more, so one mass stands for them only roughly.", "Holes, at Γ: the conductivity mass is 3.8, and α uses ⟨√m⟩² = 4.0. Summed over the polar modes, α is 4.16, and with a mean phonon of 20 meV the length √(ħ/2mω) is 6.9 Å. The polaron is bound by 87.1 meV, and its mass is 10. None of these numbers for the holes counts as a value, since in r²SCAN+rVV10 another valley at the zone-boundary point k = (0.5, 0.5, 0), or a flat stretch of the band, lies within 0.05 eV of their edge, and the model leaves that out.", "With so narrow a calculated gap, ε∞ and a light band's mass can be far off, and the polarons' values with them."]}, "run_times": {"this_property": ["r²SCAN+rVV10 finite-difference Γ-point phonons with their ground state (18 atoms, 36 k-points): 1.8 min on 16 vCPUs (AMD EPYC).", "r²SCAN DFPT permittivity and Born charges with their ground state (18 atoms, 36 k-points, further k-points of its own for the field's response): 35 s on 16 vCPUs (AMD EPYC).", "r²SCAN+rVV10 single point with band energies, 2 runs (18 atoms, 16 k-points): 20 s (bands at 49 k-points) and 48 s (bands at 190 k-points) on 16 vCPUs (AMD EPYC).", "r²SCAN+rVV10 single point with band energies, 2 runs (18 atoms, 16 k-points, bands at 4 k-points): 17 to 18 s each on 4 vCPUs (AMD EPYC).", "Together these used 58 vCPU-minutes."]}}